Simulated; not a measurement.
{"formula": "TiVAu", "space_group": "P4/nmm", "property": "magnetic moments under pressure", "method": {"name": "r²SCAN, from cells of slightly less and more volume with the shape and atoms relaxed, at 0 K", "program": "dft", "known_error": "In our tests of r²SCAN on three strongly magnetic metals, the net moment's fall with pressure was within 12% of the measured one in two of them, but three times too small in YFe₂, and in 29 crystals whose d ln m/d ln V was 1 or more, another meta-GGA found no magnetic order in half, and typically differed by a factor of two in the rest."}, "notes": ["r²SCAN can give V, Cr or Mn moments that are too large, or that the real metal lacks, and may then make it far too soft. In one test, on ten metals in which a third or more of the atoms were of those elements and had at least 1 μB, three bulk moduli were 24 to 43% below the measured ones, and the rest within 18%.", "The values leave out spin–orbit coupling.", "The remaining notes are on the crystal's structure and ground state.", "r²SCAN can give a metal moments that are too large, or that the real one lacks, and can choose the wrong order.", "r²SCAN's large moments on V made several metals' volumes over 5% too large in our tests."], "values": {"log_moment_slope_with_log_volume": 2.86, "hydrostatic_bulk_modulus_GPa": 130}, "structure": {"origin_choice": 2, "cell": {"a": 3.314, "c": 8.826}, "sites": [["Ti", "2c", 0.25, 0.25, 0.2453], ["V", "2c", 0.25, 0.25, 0.9293], ["Au", "2c", 0.25, 0.25, 0.5967]], "relaxed_in": "r²SCAN", "starting_structure": "a calculated one from the Alexandria database"}, "ground_state": {"method": "r²SCAN", "program": "dft", "energy_above_hull_meV_per_atom": 34, "magnetic_order": "antiferromagnetic"}, "notes_on_the_results": {"notes": ["With 2% less and more volume (steps of 0.02 in ln V), and the shape and atoms relaxed, in the same magnetic order, the pressure changes by +2.68 and −2.52 GPa, which is a bulk modulus of 130 GPa. Each 1% of volume changes a by 0.43% and c by 0.15%.", "The integral of the spin density's size, which is 0.79 μB per atom, changes by −6.25% when squeezed and by +5.18% when stretched, so d ln m/d ln V is 2.86."]}, "run_times": {"this_property": ["r²SCAN relaxation in a fixed cell, 7 runs (6 atoms, 968 k-points, spin-polarised): from 13 s (1 step) to 39 s (2 steps) on 16 vCPUs, summing to 2.3 min."]}}